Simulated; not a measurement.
{"formula": "Sc4InGa3", "space_group": "Pmm2", "property": "Bader charges", "method": {"name": "r²SCAN, with Bader's analysis of the density", "program": "our DFT code", "known_error": "In our tests on over 100 crystals, our DFT code's and VASP's mean charges of an element differed by 0.01 e in the median, and by about 0.3 e at most, in perchlorates, where our DFT code's match a calculation with all the electrons."}, "notes": ["A Bader charge is not an oxidation state: in a salt it's usually smaller, and in an alloy it also counts how the atoms share the space.", "Our own script averages the atoms' charges, and gives any maximum of the density on a bond between two like atoms of a non-metal or metalloid to those atoms.", "Electrons between the atoms, as in an electride, count as an atom's unless the density has a maximum there."], "caution": "The crystal's structure or ground state is in some doubt; see the notes after the results.", "structure": {"cell": {"a": 4.102, "b": 3.949, "c": 10.366}, "sites": [["Sc", "1a", 0, 0, 0], ["Sc", "1b", 0, 0.5, 0.2637], ["Sc", "1c", 0.5, 0, 0.4835], ["Sc", "1d", 0.5, 0.5, 0.7734], ["In", "1a", 0, 0, 0.7111], ["Ga", "1b", 0, 0.5, 0.5359], ["Ga", "1c", 0.5, 0, 0.2083], ["Ga", "1d", 0.5, 0.5, 0.051]], "relaxed_in": "r²SCAN", "starting_structure": "a calculated one from the Alexandria database"}, "values": {"mean_charges_e": {"Sc": 1.49, "In": -1.47, "Ga": -1.5}, "mean_basin_volumes_Å3": {"Sc": 13.0, "In": 31.7, "Ga": 28.1}}, "ground_state": {"method": "r²SCAN", "program": "our DFT code", "energy_above_hull_meV_per_atom": 53, "magnetic_order": "ferromagnetic", "kind_of_order_is_decided_in_this_method": false}, "notes_on_the_results": {"notes": ["The remaining notes are on the crystal's structure and ground state.", "The magnetic order is undecided, since the lowest states are too close to rank with confidence. DFT often gives a metal weak moments that the real one lacks, so this one's may not be real."]}, "run_times": {"this_property": ["Our DFT code, r²SCAN single point with Bader charges (8 atoms, 528 k-points, spin-polarised): 26 s on 16 vCPUs (AMD EPYC)."]}}